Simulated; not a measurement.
{"material": "amorphous Si₅₆B₃₀Zr₉Al₅ oxynitride with 16% N", "family": "silicate glasses and oxynitrides", "design": {"base": "Si", "second": "Zr", "second_percent": 9, "third": "B", "third_percent": 30, "fourth": "Al", "fourth_percent": 5, "nitrogen": 16}, "nominal_atomic_percent": {"Al": 1.86, "B": 11.15, "N": 10.05, "O": 52.77, "Si": 20.82, "Zr": 3.35}, "method": "The learned potential PET-MAD-S 1.6 cooled 6 melts of about 100 atoms (starting temperature 4200 to 4500 K) at 120 K/ps, with its pressure corrected to DFT's, to 45% of their starting temperature, and then to 300 K in a few ps. r²SCAN+rVV10 then relaxed each glass's atoms and volume at 0 K. Springs kept the hot anions from pairing. So fast a quench leaves more disorder than a real glass has, and the composition may really crystallise or unmix. VASP then calculated the cells in r²SCAN+rVV10 at one k-point, without spin. A cell counts as relaxed if no force is over 0.15 eV/Å. A learned potential proposes how the ions follow a strain or a field, and directions in which it slides are pinned. That can leave one cell's modulus a fifth too high. The moduli are Voigt's averages, an upper bound. Neighbours are counted within 1.32 times the cation's usual distance to its three nearest anions, and their means are over the cations. The mean bond length averages each kind of bond's median. The formation energy is from the elements' crystals and molecules, whose runs had their own cutoff and k-meshes, with no correction. The electrons' responses are plain r²SCAN's. The spectrum is of independent electrons on a finer mesh, with the empty bands raised by HSE06's shift. Tauc's line is fitted where α is 30,000 to 200,000 per cm, and no gap is given where it ends well below the cells' lowest transitions. The index is at 633 nm, from ε∞ in a finite field, with that spectrum's dispersion.", "check_against_measurements": {"summary": "Against measurements on dense films and bulk glasses of oxides and oxynitrides, this method's mean error, and its root-mean-square error in a change, were: density 1% low and 5% (45 cases); Young's modulus 18% low and 21% (29 cases); index 1% high and 3% (34 cases); dielectric constant κ 3% low and 37% (76 cases); Tauc gap 13% low and 23% (31 cases, and 1 with no value). Over amorphous materials of all sorts, they were 1% high and 2% for 50 bond lengths, and 1% high and 13% for 53 coordination numbers. No formation energy or thermal conductivity was compared.", "properties": {"density": {"bar": "met", "least_change_taken_as_resolved": "12%"}, "Young's modulus": {"bar": "missed, with an error in a change of 21% (23% among films), against a bar of 11% and 64% for predicting no change", "least_change_taken_as_resolved": "26%"}, "refractive index": {"bar": "missed, with an error in a change of 4.1% among films, against a bar of 3.5% and 19% for predicting no change", "least_change_taken_as_resolved": "7%"}, "dielectric constant κ": {"bar": "missed, with an error in a change of 37% (45% among films), against a bar of 15% and 90% for predicting no change", "least_change_taken_as_resolved": "45%"}, "Tauc gap": {"bar": "missed, with an error in a change of 23%, against a bar of 9% and 39% for predicting no change", "least_change_taken_as_resolved": "26%"}, "mean bond length": {"bar": "missed, with an error in a change of 2.7% among films, against a bar of 2% and 22% for predicting no change", "least_change_taken_as_resolved": "4%"}, "mean coordination number": {"bar": "missed, with an error in a change of 13% (15% among films), against a bar of 10% and 69% for predicting no change", "least_change_taken_as_resolved": "17%"}}}, "caution": "Some of these results are doubtful; see the notes after them.", "density_g_per_cm3": {"mean": 2.535, "standard_error": 0.059, "cells": 6}, "youngs_modulus_gpa": {"mean": 70.979, "standard_error": 6.603, "cells": 6}, "refractive_index": {"mean": 1.628, "standard_error": 0.018, "cells": 4}, "static_dielectric_constant": {"mean": 5.444, "standard_error": 0.173, "cells": 4}, "tauc_gap_ev": {"mean": 4.992, "standard_error": 0.203, "cells": 4}, "mean_coordination": {"mean": 3.812, "standard_error": 0.029, "cells": 6}, "mean_bond_length_angstrom": {"mean": 1.642, "standard_error": 0.006, "cells": 6}, "formation_energy_ev_per_atom": {"mean": -2.541, "standard_error": 0.009, "cells": 6}, "reuss_lower_bound_on_youngs_modulus_gpa": 57.221, "neighbours": {"Al": {"N": {"number": 0.455, "median_distance_angstrom": 1.877}, "O": {"number": 3.909, "median_distance_angstrom": 1.782}}, "B": {"N": {"number": 0.985, "median_distance_angstrom": 1.447}, "O": {"number": 1.97, "median_distance_angstrom": 1.377}}, "N": {"Al": {"number": 0.083, "median_distance_angstrom": 1.877}, "B": {"number": 1.1, "median_distance_angstrom": 1.447}, "Si": {"number": 1.45, "median_distance_angstrom": 1.725}, "Zr": {"number": 0.283, "median_distance_angstrom": 2.122}}, "O": {"Al": {"number": 0.136, "median_distance_angstrom": 1.782}, "B": {"number": 0.416, "median_distance_angstrom": 1.377}, "Si": {"number": 1.303, "median_distance_angstrom": 1.622}, "Zr": {"number": 0.274, "median_distance_angstrom": 2.029}}, "Si": {"N": {"number": 0.696, "median_distance_angstrom": 1.725}, "O": {"number": 3.304, "median_distance_angstrom": 1.622}}, "Zr": {"N": {"number": 0.85, "median_distance_angstrom": 2.122}, "O": {"number": 4.35, "median_distance_angstrom": 2.029}}}, "spectrum": {"note": "Near and below the gap it includes the defect states that so fast a quench leaves.", "photon_energy_ev": [4.0, 4.5, 5.0, 5.5, 6.0, 6.5, 7.0, 7.5, 8.0], "epsilon_2": [0.019, 0.015, 0.05, 0.1, 0.275, 0.371, 0.754, 0.977, 1.24]}, "notes_on_the_results": {"known_limit": "Over the 6 cells of amorphous Si₅₆B₃₀Zr₉Al₅ oxynitride with 16% N, 6 of the 67 B atoms have only two neighbours. The learned potential's fast quench often leaves such atoms, so boron's coordination here, and the properties that depend on it, needn't be a real glass's.", "remarks": ["HSE06's highest filled and lowest empty levels at Γ, which may be a defect's, lie 5.28, 4.41, 4.48, 3.04 eV apart in the cells. It puts the six levels on each side of the gap 1.09 eV further apart, on average, than r²SCAN does.", "Tauc's line is fitted to the cells' mean r²SCAN spectrum of independent electrons, raised by that much, where α is 30,000 to 200,000 cm⁻¹. α first reaches 10,000 cm⁻¹ at 5.05 eV and 100,000 cm⁻¹ at 6.85 eV.", "The cells' own indices are 1.590, 1.666, 1.603, 1.652, and those cells' mean density is 2.582 g/cm³."]}, "run_times": ["melt and quench on the learned potential PET-MAD-S 1.6 (with VASP's single points, to correct its pressure), 6 runs (97 to 102 atoms): 5,911 to 8,468 s each on 4 vCPUs (AMD EPYC).", "r²SCAN+rVV10 relaxation in VASP, 6 runs (97 to 102 atoms): 208 to 788 s each on 16 vCPUs (AMD EPYC, Intel Xeon).", "r²SCAN response to a field in VASP, 4 runs (97 to 102 atoms): 1,027 to 2,473 s each on 16 vCPUs (AMD EPYC, Intel Xeon).", "r²SCAN+rVV10 force constants in VASP, 4 runs (97 to 102 atoms): 345 to 743 s each on 16 vCPUs (AMD EPYC, Intel Xeon).", "r²SCAN+rVV10 elastic constants in VASP, 6 runs (97 to 102 atoms): 593 to 1,204 s each on 16 vCPUs (AMD EPYC, Intel Xeon).", "HSE06 levels in VASP, 4 runs (97 to 102 atoms): 140 to 214 s each on 16 vCPUs (AMD EPYC, Intel Xeon).", "r²SCAN optical spectrum in VASP, 4 runs (97 to 102 atoms): 332 to 822 s each on 16 vCPUs (AMD EPYC, Intel Xeon)."]}